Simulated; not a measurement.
{"formula": "IrTe8I5", "space_group": "P-1", "property": "Mössbauer parameters", "of": {"nucleus": "193Ir"}, "method": {"name": "r²SCAN+rVV10", "program": "dft", "known_error": "These runs use's own PAW data, which differ from the ground state's."}, "notes": ["Spin–orbit coupling is left out, which can move the gradients at and beside Ir, Te and I. In our tests it moved some heavy elements' by next to nothing, and Bi's in Bi₂Se₃ by over half.", "The remaining notes are on the crystal's structure and ground state.", "With spin–orbit coupling a gap in r²SCAN+rVV10 is usually too narrow, so it needn't be nearer the real one than the gap without."], "caution": "The crystal's structure or ground state is in some doubt; see the notes after the results.", "structure": {"cell": {"a": 9.714, "b": 10.201, "c": 11.39, "alpha": 102.44, "beta": 113.06, "gamma": 92.18}, "sites": [["Ir", "2i", 0.1955, 0.1294, 0.1093], ["Te", "2i", 0.0494, 0.8532, 0.2745], ["Te", "2i", 0.069, 0.9373, 0.879], ["Te", "2i", 0.0772, 0.3186, 0.9839], ["Te", "2i", 0.2167, 0.7228, 0.007], ["Te", "2i", 0.303, 0.3136, 0.3405], ["Te", "2i", 0.31, 0.9375, 0.2351], ["Te", "2i", 0.3903, 0.0259, 0.8199], ["Te", "2i", 0.454, 0.1813, 0.0807], ["I", "2i", 0.0289, 0.4442, 0.3082], ["I", "2i", 0.2102, 0.1312, 0.4966], ["I", "2i", 0.3091, 0.3687, 0.8653], ["I", "2i", 0.379, 0.7721, 0.5699], ["I", "2i", 0.4231, 0.5285, 0.2655]], "relaxed_in": "r²SCAN+rVV10", "starting_structure": "a calculated one from the Materials Project"}, "values": {"sites": {"Ir": {"isomer_shift_mm_per_s": -0.84, "quadrupole_splitting_mm_per_s": 0.66, "Vzz_1e21_V_per_m2": 3.99, "asymmetry": 0.67, "Vzz_axis": "at 82° to its shortest bond (to Te)"}}}, "ground_state": {"method": "r²SCAN+rVV10", "program": "dft", "energy_above_hull_meV_per_atom": 5, "magnetic_order": "none"}, "notes_on_the_results": {"notes": ["The parameters are for atoms at rest. Velocities are for the γ ray of 73 keV. The splitting has the sign of eQVzz, for the ground level's tabulated quadrupole moment Q of +751 mb (Stone, IAEA, INDC(NDS)-0833, 2021).", "By Löwdin's projections in the DFT code, Ir's d orbitals hold 8.13 electrons, and dxy + dx²−y² − (dxz + dyz)/2 − dz² is +0.01, with z along the axis of Vzz. These counts move charge from anions to cations, so they compare only between sites with like neighbours, and to about 0.03 electron. A positive imbalance makes Vzz more positive, but uneven p orbitals, which aren't counted, often outweigh it.", "The isomer shift is against Ir metal, from the density at the nucleus by a straight line that is fitted to the measured shifts of 7 sites. So few sites make the known error itself unsure, and five of them are complex ions, which we calculated in salts of our own choice.", "The remaining notes are on the crystal's structure and ground state.", "The ground state's band edges weren't searched for again with spin–orbit coupling, so its gap with that may be too wide.", "In our tests on compounds of Rh, Ir, Pd, Pt or Au with oxygen or a halogen, so narrow a gap in r²SCAN+rVV10 was typically 45 to 65% narrower than HSE06's, which may itself be too wide."]}, "run_times": {"this_property": ["r²SCAN+rVV10 single point with electric field gradients (28 atoms, 48 k-points): 35 s on 16 vCPUs (Intel Xeon).", "r²SCAN+rVV10 single point (28 atoms, 48 k-points): 92 s on 16 vCPUs (AMD EPYC).", "Together these used 34 vCPU-minutes."]}}